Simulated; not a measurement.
{"formula": "GeVF4", "space_group": "Pmn2_1", "property": "infrared spectrum", "method": {"name": "r²SCAN+U (U = 1 eV on V), from the harmonic vibrations at Γ and the Born charges, with those charges from Berry phases, and with the electronic permittivity in HSE06", "program": "dft", "known_error": "In our tests of r²SCAN on 200 measured infrared and Raman lines of 41 crystals, half of the frequencies were within 1.6% and nine in ten within 7%, soft ones worst, but no intensity was compared with a measurement; none of those tests was on a magnet."}, "notes": ["In our tests HSE06's electronic permittivity was 5% below the measured one in MnO, and 7 to 25% below PBEsol+U's in four oxides.", "By symmetry, the optical modes are 7A2, seen in Raman spectra alone; and 10A1 + 6B1 + 10B2, seen in both Raman and infrared spectra.", "Only a few kinds of bond are examined in naming a mode's motion, so it may also stretch others.", "The lines are at their harmonic, transverse frequencies, and a negative one is imaginary. Stability away from Γ wasn't calculated. Intensities are areas, averaged over directions and for a mole of the formula as it's written. A relative one has the largest as 100, and is null where symmetry forbids the line. Brackets give the direction of the field that is absorbed. Only the main shares of the kinetic energy are given.", "The remaining notes are on the crystal's structure and ground state.", "In our tests on five chlorides and bromides, the gap in r²SCAN with a U was up to 1.5 eV too narrow. We have tested no fluoride, whose gap may be several eV too narrow.", "r²SCAN+U can choose the wrong magnetic order, or give one to a crystal that really has none."], "caution": "Some of these results are doubtful; see the notes after them.", "structure": {"cell": {"a": 5.488, "b": 5.584, "c": 5.404}, "sites": [["Ge", "2a", 0, 0.0767, 0], ["V", "2a", 0, 0.5339, 0.429], ["F", "2a", 0, 0.2733, 0.6849], ["F", "2a", 0, 0.8921, 0.3324], ["F", "4b", 0.222, 0.3295, 0.1632]], "relaxed_in": "r²SCAN+U (U = 1 eV on V)", "starting_structure": "a calculated one from the Alexandria database"}, "values": {"infrared_active_lines": 26, "strongest_line_cm-1": null, "as_calculated_for_the_unstable_structure": {"strongest_line_cm-1": 276, "its_intensity_km_per_mol": 215, "total_intensity_km_per_mol": 2057, "highest_polar_longitudinal_frequency_cm-1": 549, "lines": [{"frequency_cm-1": -54, "symmetry": "A2", "relative_intensity": null, "raman_active": true, "kinetic_energy": "F 94%"}, {"frequency_cm-1": 68, "symmetry": "B1 (∥ a)", "relative_intensity": 50, "raman_active": true, "kinetic_energy": "F 55%, Ge 42%"}, {"frequency_cm-1": 85, "symmetry": "A2", "relative_intensity": null, "raman_active": true, "kinetic_energy": "Ge 79%, F 18%"}, {"frequency_cm-1": 102, "symmetry": "B2 (∥ b)", "relative_intensity": 0, "raman_active": true, "kinetic_energy": "F 64%, Ge 30%"}, {"frequency_cm-1": 110, "symmetry": "A2", "relative_intensity": null, "raman_active": true, "kinetic_energy": "F 93%"}, {"frequency_cm-1": 111, "symmetry": "A1 (∥ c)", "relative_intensity": 22, "raman_active": true, "kinetic_energy": "F 71%, Ge 16%"}, {"frequency_cm-1": 124, "symmetry": "B1 (∥ a)", "relative_intensity": 8, "raman_active": true, "kinetic_energy": "F 90%"}, {"frequency_cm-1": 132, "symmetry": "A1 (∥ c)", "relative_intensity": 60, "raman_active": true, "kinetic_energy": "Ge 64%, F 32%"}, {"frequency_cm-1": 142, "symmetry": "A1 (∥ c)", "relative_intensity": 67, "raman_active": true, "kinetic_energy": "Ge 44%, F 38%, V 18%"}, {"frequency_cm-1": 144, "symmetry": "B2 (∥ b)", "relative_intensity": 6, "raman_active": true, "kinetic_energy": "F 52%, Ge 35%"}, {"frequency_cm-1": 153, "symmetry": "A2", "relative_intensity": null, "raman_active": true, "kinetic_energy": "F 85%"}, {"frequency_cm-1": 178, "symmetry": "B1 (∥ a)", "relative_intensity": 1, "raman_active": true, "kinetic_energy": "F 55%, V 27%, Ge 18%"}, {"frequency_cm-1": 187, "symmetry": "A1 (∥ c)", "relative_intensity": 28, "raman_active": true, "kinetic_energy": "V 54%, F 40%"}, {"frequency_cm-1": 188, "symmetry": "B1 (∥ a)", "relative_intensity": 14, "raman_active": true, "kinetic_energy": "F 89%"}, {"frequency_cm-1": 191, "symmetry": "B2 (∥ b)", "relative_intensity": 37, "raman_active": true, "kinetic_energy": "F 74%, Ge 17%"}, {"frequency_cm-1": 197, "symmetry": "A1 (∥ c)", "relative_intensity": 30, "raman_active": true, "kinetic_energy": "F 78%, Ge 17%"}, {"frequency_cm-1": 224, "symmetry": "B2 (∥ b)", "relative_intensity": 97, "raman_active": true, "kinetic_energy": "F 43%, Ge 40%, V 17%"}, {"frequency_cm-1": 234, "symmetry": "B2 (∥ b)", "relative_intensity": 46, "raman_active": true, "kinetic_energy": "F 73%, Ge 16%"}, {"frequency_cm-1": 246, "symmetry": "A2", "relative_intensity": null, "raman_active": true, "kinetic_energy": "F 53%, V 46%", "motion": "stretches V–F"}, {"frequency_cm-1": 255, "symmetry": "B1 (∥ a)", "relative_intensity": 37, "raman_active": true, "kinetic_energy": "F 97%", "motion": "stretches Ge–F"}, {"frequency_cm-1": 276, "symmetry": "A1 (∥ c)", "relative_intensity": 100, "raman_active": true, "kinetic_energy": "F 76%, V 20%"}, {"frequency_cm-1": 280, "symmetry": "A2", "relative_intensity": null, "raman_active": true, "kinetic_energy": "F 60%, V 31%"}, {"frequency_cm-1": 301, "symmetry": "B2 (∥ b)", "relative_intensity": 3, "raman_active": true, "kinetic_energy": "V 57%, F 37%", "motion": "stretches V–F"}, {"frequency_cm-1": 319, "symmetry": "A1 (∥ c)", "relative_intensity": 8, "raman_active": true, "kinetic_energy": "F 90%", "motion": "stretches Ge–F"}, {"frequency_cm-1": 325, "symmetry": "A2", "relative_intensity": null, "raman_active": true, "kinetic_energy": "F 98%", "motion": "stretches V–F"}, {"frequency_cm-1": 334, "symmetry": "B2 (∥ b)", "relative_intensity": 3, "raman_active": true, "kinetic_energy": "F 82%", "motion": "stretches Ge–F"}, {"frequency_cm-1": 340, "symmetry": "B1 (∥ a)", "relative_intensity": 85, "raman_active": true, "kinetic_energy": "F 76%, V 23%", "motion": "stretches V–F"}, {"frequency_cm-1": 367, "symmetry": "A1 (∥ c)", "relative_intensity": 77, "raman_active": true, "kinetic_energy": "F 52%, V 44%", "motion": "stretches V–F"}, {"frequency_cm-1": 370, "symmetry": "B2 (∥ b)", "relative_intensity": 82, "raman_active": true, "kinetic_energy": "V 49%, F 47%", "motion": "stretches V–F"}, {"frequency_cm-1": 413, "symmetry": "A1 (∥ c)", "relative_intensity": 0, "raman_active": true, "kinetic_energy": "F 91%", "motion": "stretches V–F"}, {"frequency_cm-1": 440, "symmetry": "B2 (∥ b)", "relative_intensity": 46, "raman_active": true, "kinetic_energy": "F 96%", "motion": "stretches V–F"}, {"frequency_cm-1": 496, "symmetry": "B2 (∥ b)", "relative_intensity": 23, "raman_active": true, "kinetic_energy": "F 93%", "motion": "stretches V–F and Ge–F"}, {"frequency_cm-1": 500, "symmetry": "A1 (∥ c)", "relative_intensity": 26, "raman_active": true, "kinetic_energy": "F 93%", "motion": "stretches V–F and Ge–F"}]}}, "ground_state": {"method": "r²SCAN+U", "program": "dft", "energy_above_hull_meV_per_atom": 236, "magnetic_order": "ferromagnetic", "kind_of_order_is_decided_in_this_method": false}, "notes_on_the_results": {"notes": ["The second strongest line, at 224 cm⁻¹, is 97% as strong as the strongest, so a small error could make them change places. No line or strength counts as a value, since the structure is unstable.", "The Born charges, as means over directions and each element's atoms, are 2.93 for Ge, 2.27 for V and −1.30 for F. A line's dipole needn't follow from the mean Born charges, since their principal values run from 2.24 to 4.15 for Ge and from −2.88 to −0.61 for F.", "An imaginary frequency means that in r²SCAN+U the crystal would distort along that vibration. Moving the atoms along the vibration at 54i cm⁻¹ would lower the space group to P2_1.", "The remaining notes are on the crystal's structure and ground state.", "The magnetic order is undecided, since the lowest states are too close to rank with confidence.", "The gap depends on the order: in r²SCAN+U and on the same k-points, another state, with opposed spins and no net moment, has a gap that is 0.13 eV wider."]}, "run_times": {"this_property": ["r²SCAN+U finite-difference Γ-point phonons with their ground state (12 atoms, 96 k-points, spin-polarised): 3.4 min on 16 vCPUs (Intel Xeon).", "r²SCAN+U single point with Berry-phase polarisation (12 atoms, 6×6×6 k-mesh, spin-polarised): 45 s on 4 vCPUs (Intel Xeon).", "r²SCAN+U single point with Berry-phase polarisation, 22 runs (12 atoms, 6×6×6 k-mesh, spin-polarised): 10 to 34 s each on 16 vCPUs, summing to 7.8 min.", "HSE06 single point (12 atoms, 36 k-points, spin-polarised): 27 s on 16 vCPUs (AMD EPYC).", "HSE06 DFPT permittivity and Born charges with their ground state (12 atoms, 36 k-points, further k-points of its own for the field's response, spin-polarised): 6.9 min on 16 vCPUs (Intel Xeon).", "Together these used 5.0 vCPU-hours."]}}